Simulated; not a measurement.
{"formula": "Ti8MnSi2", "space_group": "Immm", "property": "relaxed structure and formation energy", "method": {"name": "r²SCAN", "program": "dft", "known_error": "On magnetic metals in our tests, it missed measured formation enthalpies by 0.08 eV per atom and volumes by 2% on average. Its competing phases and elements may have used any of our builds. Put on one zero, their energies agreed within 0.13 meV per atom in nine of ten, but about one magnetic run in fifty ended in another state."}, "notes": ["A learned potential took the relaxation's first steps, and DFT finished it. No distortion of lower symmetry was looked for, except any that an order of spins or orbitals brings, so the crystal may be unstable against one.", "The hull is built from a list of measured and predicted phases of these elements, in the same method. Most of those were relaxed by a learned potential and then loosely by DFT, which in a few left the potential's cell as it was.", "In our tests the cohesive energies of 22 transition metals missed by 0.4 eV per atom on average, and a compound carries its elements' errors in proportion.", "The states at the Fermi level are averaged over about 0.1 eV.", "A label such as Ti1 counts that element's sites, in the structure's order.", "The formation energy is relative to ω-Ti (lower in r²SCAN than its usual form), antiferromagnetic δ-Mn (lower in r²SCAN than its usual form) and diamond Si.", "Our list of phases has no other structure of this formula, so none was compared.", "r²SCAN can give a metal moments that are too large, or that the real one lacks, and can choose the wrong order."], "structure": {"cell": {"a": 4.47, "b": 5.93, "c": 12.89}, "sites": [["Ti", "4g", 0, 0.2609, 0], ["Ti", "4i", 0, 0, 0.1789], ["Ti", "8l", 0, 0.2355, 0.364], ["Mn", "2b", 0, 0.5, 0.5], ["Si", "4j", 0.5, 0, 0.3143]], "relaxed_in": "r²SCAN", "before_relaxation": {"source": "a calculated one from the Alexandria database", "space_group": "Immm", "cell": {"a": 4.467, "b": 5.945, "c": 12.889}, "sites": [["Ti", "4g", 0, 0.2604, 0], ["Ti", "4i", 0, 0, 0.1779], ["Ti", "8l", 0, 0.2345, 0.3624], ["Mn", "2b", 0, 0.5, 0.5], ["Si", "4j", 0.5, 0, 0.3141]]}}, "values": {"formation_energy_eV_per_atom": -0.333, "energy_above_hull_meV_per_atom": 79, "cohesive_energy_eV_per_atom": 4.88, "band_gap_eV": 0.0, "states_at_fermi_level_per_eV_per_atom": 0.67, "unenhanced_sommerfeld_coefficient_mJ_per_K2_per_mol_of_atoms": 1.58, "density_g_per_cm3": 4.8, "volume_Å3_per_atom": 15.53, "magnetic_order": "antiferromagnetic", "kind_of_order_is_decided_in_this_method": true, "net_moment_μB_per_formula_unit": 0.0, "dimensions_of_bonding": 3, "is_polar": false, "nearest_neighbours_Å": {"Ti–Mn": 2.35, "Ti–Si": 2.71, "Ti–Ti": 2.77}, "neighbours": {"Ti1": "2 Mn at 2.72 Å, 8 Ti (2 at 2.78, 5 at 2.84 and 1 at 3.09 Å) and 2 Si at 2.78 Å", "Ti2": "8 Ti (2 at 2.77, 2 at 2.78 and 4 at 2.79 Å), 4 Si (2 at 2.84 and 2 at 2.97 Å) and 2 Mn at 3.21 Å", "Ti3": "1 Mn at 2.35 Å, 3 Si (2 at 2.71 and 1 at 2.78 Å) and 7 Ti at 2.77 to 3.14 Å", "Mn": "12 Ti (4 at 2.35, 4 at 2.72 and 4 at 3.21 Å)", "Si": "12 Ti at 2.71 to 2.97 Å [anticuboctahedron]"}, "lowest_mixture_of_other_formulas": [{"formula": "Ti2Si", "space_group": "I4/mcm", "share_of_atoms": 0.545, "formation_energy_eV_per_atom": -0.714, "structure_is_by_analogy": true}, {"formula": "Ti", "share_of_atoms": 0.273}, {"formula": "TiMn", "space_group": "Pm-3m", "share_of_atoms": 0.182, "formation_energy_eV_per_atom": -0.124, "structure_is_by_analogy": true}], "energy_above_that_mixture_meV_per_atom": 79}, "run_times": {"relaxation_and_ground_state": ["The learned potential PET-OMat, first guess at the structure, which DFT may not use (11 atoms): 7 s on 4 vCPUs (Intel Xeon).", "r²SCAN single point, 9 runs (11 atoms): from 11 s (200 k-points, light settings) to 38 s (200 k-points, spin-polarised, light settings) on 4 vCPUs (AMD EPYC), summing to 3.6 min.", "r²SCAN single point, 10 runs (spin-polarised): from 17 s (11 atoms, 540 k-points) to 1.9 min (22 atoms, 120 k-points, light settings) on 16 vCPUs, summing to 7.3 min.", "r²SCAN relaxation, 3 runs (spin-polarised): from 18 s (11 atoms, 240 k-points, 6 steps) to 51 s (22 atoms, 120 k-points, 7 steps) on 16 vCPUs (AMD EPYC), summing to 97 s.", "r²SCAN single point, 7 runs (spin-polarised, light settings): from 18 s (11 atoms, 240 k-points) to 2.9 min (22 atoms, 120 k-points) on 16 vCPUs (AMD EPYC), summing to 8.2 min.", "r²SCAN single point (11 atoms, 200 k-points, spin-polarised, light settings): 59 s on 4 vCPUs (AMD EPYC).", "r²SCAN single point with band energies (22 atoms, 270 k-points, bands at 147 k-points, spin-polarised): 78 s on 16 vCPUs (AMD EPYC).", "Together these used 5.2 vCPU-hours."]}}